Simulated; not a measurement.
{"formula": "Ca2Pd5Zn2Ga", "space_group": "P4/mbm", "property": "optical response and colour of a metal", "method": {"name": "r²SCAN", "program": "dft", "known_error": "In our tests on 21 metals, its reflectance near 633 nm missed the measured one by 4 percentage points in the median, but by 19 to 28 in copper, TiN and AuAl₂, and in an earlier test by 38 in VN."}, "notes": ["The spectrum is that of independent particles, without local fields or spin–orbit coupling. The free electrons' damping isn't calculated, but taken as 0.1 eV. The transitions between bands are smeared by 0.1 eV, and their lifetimes, which would smooth peaks and dips, are left out.", "A reflectance is a flat surface's at normal incidence, and the colour is that of its mirror reflection in daylight. They and ε are means over polarisations. The film is free-standing and has that mean ε, and the sunlight is AM1.5G. The sphere is far smaller than the wavelength, and a value for a range is a mean over photon energy.", "The lowest plasmon is taken as the first energy at which ε₁ rises through zero with an ε₂ under 2, or under 5 if that zero is sharp. The strongest peak of energy loss can lie far higher. Over 8 eV ε₁ often grazes zero, so the plasmon can be many eV wide, and another zero could have counted. Its energy hasn't been tested against measurement."], "values": {"unscreened_plasma_energy_of_free_electrons_eV": 4.34, "least_unscreened_plasma_energy_over_polarisations_eV": 3.66, "polarisation_of_plasmon_and_onset": "along c", "lowest_plasmon_eV": 10.14, "interband_onset_eV": null, "reflectance_percent": {"450 nm": 51, "550 nm": 52, "633 nm": 62, "650 nm": 64}, "permittivity_at_633_nm": {"ε1": -8.5, "ε2": 12}, "interband_ε2": {"0.5 eV": 41, "0.75 eV": 29, "1 eV": 45, "1.25 eV": 40, "1.5 eV": 23, "2 eV": 11, "3 eV": 7.9, "5 eV": 6.2}, "plasmonic_quality_−ε1/ε2_at_633_nm": 0.71, "colour_CIELAB": {"L*": 79, "a*": 5, "b*": 3, "C*": 6}, "sunlight_absorbed_by_an_opaque_piece_percent": 37, "daylight_through_a_10_nm_film_percent": 37, "width_of_hyperbolic_range_eV": 0.0, "absorption_of_a_small_sphere_in_water_um2_per_um3": {"400 to 700 nm": 23, "700 to 1350 nm": 4.4}, "mean_interband_ε2_from_800_to_2500_nm": 35}, "structure": {"cell": {"a": 9.778, "c": 3.573}, "sites": [["Ca", "4g", 0.1737, 0.6737, 0], ["Pd", "2c", 0, 0.5, 0.5], ["Pd", "8j", 0.0639, 0.1981, 0.5], ["Zn", "4g", 0.3739, 0.8739, 0], ["Ga", "2a", 0, 0, 0]], "relaxed_in": "r²SCAN", "starting_structure": "a calculated one from the Alexandria database"}, "ground_state": {"method": "r²SCAN", "program": "dft", "energy_above_hull_meV_per_atom": 59, "magnetic_order": "none"}, "notes_on_the_results": {"notes": ["The free electrons' plasma energy is 4.34 eV (3.7 across c and 5.4 along c). The plasmon is given for light polarised along c, where the crystal conducts best. That polarisation's ε₁ first rises through zero at 4.33 eV, but with an ε₂ of 4.9 that is too damped to count as a plasmon. With such a loss a zero counts only if its width is under a fifth of its energy, and this one's width is 3.23 eV. The lowest zero that is sharp, or has little loss, is the plasmon at 10.14 eV.", "Up to 8 eV, the mean ε₂ of the transitions between bands has a local peak of 44 at 1.1 eV. For light polarised along c, the ε₂ of the transitions between bands is already over 1 at 0.3 eV, the lowest energy that is looked at, so no onset is given. A clear window, in which it stays under 1 just above the plasmon, is looked for only where the plasmon lies under 5 eV.", "At 633 nm, by axis, ε is −5.9 + 11i across c and −14 + 14i along c. Depending on the polarisation, it reflects 58% across c and 71% along c, a contrast of 14 points by the unrounded values.", "The absorption of a small sphere of it in water has no strong, clear peak between 0.5 and 5 eV, but rises to 73 μm² per μm³ by 5 eV. The sphere's plasmon needs ε₁ near −3.5 and a small ε₂.", "From 4.42 eV to 5.02 eV, ε₁ is negative for one polarisation and positive for another, and that is the widest of several such stretches. But to count as hyperbolic it has to be larger in size than ε₂ in both, and no such range is 0.05 eV wide. Within that stretch it comes nearest at 4.80 eV, where ε is −1.1 + 6.6i across c and 0.84 + 6.0i along c."]}, "run_times": {"this_property": ["r²SCAN single point with independent-particle optics (20 atoms, 192 k-points, 96-point k-mesh for the optics, 321 bands, k·p interpolation between the k-points): 7.4 min on 4 vCPUs (Intel Xeon)."]}}